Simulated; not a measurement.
{"formula": "HfSe4Br2Cl4", "space_group": "P-1", "property": "spin–orbit splittings at the band edges", "method": {"name": "r²SCAN with spin–orbit coupling", "program": "dft", "known_error": "In our tests on 11 semiconductors with no atom heavier than tellurium, r²SCAN's split-off energies were typically 5% under the measured ones (in Carrier and Wei, arXiv:cond-mat/0403409), while its gaps are usually too narrow, and its spin splittings have had only one test against measurement (Sakano et al., arXiv:1205.3005)."}, "notes": ["The bands, and so the gap, were made self-consistent with spin–orbit coupling, with no atom moved.", "The crystal has an inversion, which with time reversal keeps every level twofold, so no band's spins are split.", "Coordinates of k are in the reciprocal axes of the conventional cell."], "caution": "The crystal's structure or ground state is in some doubt; see the notes after the results.", "values": {"r²SCAN_gap_without_the_coupling_eV": 1.47, "r²SCAN_gap_with_the_coupling_eV": 1.46, "valence_top_at": "near k = (−0.16, 0.07, 0.33)", "conduction_bottom_at": "zone-boundary point k = (0.5, 0.5, 0.5)", "valence_spin_splitting_meV": 0, "valence_spin_splitting_coefficient_α_eV_Å": 0, "conduction_spin_splitting_meV": 0, "conduction_spin_splitting_coefficient_α_eV_Å": 0}, "structure": {"cell": {"a": 7.198, "b": 7.32, "c": 7.83, "alpha": 62.99, "beta": 84.83, "gamma": 61.99}, "sites": [["Hf", "1a", 0, 0, 0], ["Se", "2i", 0.3369, 0.1186, 0.3025], ["Se", "2i", 0.3889, 0.253, 0.4988], ["Br", "2i", 0.0398, 0.3811, 0.8065], ["Cl", "2i", 0.1149, 0.8942, 0.7444], ["Cl", "2i", 0.3766, 0.7857, 0.1497]], "relaxed_in": "r²SCAN+rVV10", "starting_structure": "a calculated one from the Open Quantum Materials Database"}, "ground_state": {"method": "r²SCAN+rVV10", "program": "dft", "energy_above_hull_meV_per_atom": 9, "magnetic_order": "none"}, "notes_on_the_results": {"notes": ["Without the coupling, neither edge is a threefold level that lies clear of the other bands, so no split-off energy is given.", "The remaining notes are on the crystal's structure and ground state.", "In our tests on crystals of molecules, so narrow a gap in r²SCAN+rVV10 was typically 25 to 40% narrower than HSE06's."]}, "run_times": {"this_property": ["r²SCAN single point (11 atoms, 36 k-points): 17 s on 4 vCPUs (Intel Xeon).", "r²SCAN single point (11 atoms, 144 k-points): 14 s on 16 vCPUs (Intel Xeon).", "r²SCAN single point with band energies (11 atoms, 36 k-points, bands at 126 k-points): 10 s on 16 vCPUs (Intel Xeon).", "r²SCAN single point with band energies, 2 runs (11 atoms, 36 k-points): 23 s (bands at 15 k-points) and 33 s (bands at 37 k-points) on 4 vCPUs (Intel Xeon).", "r²SCAN+SOC single point with band energies (11 atoms, 36 k-points, with a search for the band edges over many further k-points): 16 s on 16 vCPUs (Intel Xeon).", "Together these used 16 vCPU-minutes."]}}